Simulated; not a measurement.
{"material": "amorphous SiO₂/largely crystalline HfO₂ with an oxide layer of 50% Ta and 50% Zr, at 10.9×10¹⁴ cations/cm²", "family": "thinner and thicker dipole layers between amorphous silica and largely crystalline hafnia", "design": {"dopant": "Ta", "codopant": "Zr", "share": 50, "cations": 12}, "added_cations_1e14_per_cm2": {"Ta": 5.44, "Zr": 5.44}, "method": "Learned potentials made this structure. NEP89 quenched the two films, and PET-MAD relaxed them, and then, with every mass set to 25 u, melted the middle of the stack at 5000 K, held it at 3200 K for 4.5 ps, cooled it to 1400 K in 9 ps and then to 100 K, and relaxed it. r²SCAN at 500 eV (PAW, Γ point, dipole correction) then relaxed it for up to 12 steps, towards 0.12 eV/Å. Atoms tagged 0 stayed where the potentials put them, and those tagged 2 moved as one body. The undoped stacks' and crystalline oxides' values were calculated beforehand in the DFT code, with the same PAW files. A threshold shift is the vacuum step of a blank, which is the same stack with a layer of HfO₂, less this stack's. The blank's layer has as many cations as this one. What HSE06 adds to the blank is taken from a blank with eight. No cell was tested for whether bonds still join the silica to the hafnia.", "check_against_measurements": "At this dose the method failed its check. With La, Al and Y, mean shifts from the blank were 0.37 V off, where predicting no shift gives 0.29, though the three came out in the measured order. From the stack with no layer, which wasn't the check's zero, they were 0.20 V off. The measured values were interpolated or scaled from other doses, and the other elements and quantities are unchecked at this one. Measured with Ta alone, in other stacks: about +0.1 V from a cap of unknown dose (Sato et al., VLSI Symposium 2008). No measured shift was compared for Zr.", "limits": "There is no silicon channel, gate metal or fixed charge, and the layer was put at the interface by hand. The potentials have no explicit long-range electrostatics. PET-MAD's energies favour large dipoles more than r²SCAN's do, so it probably exaggerates differences between layers. The slab's free faces can set its gap. The melt's height is fixed by an assumed volume for each oxide, which the added thickness mostly repeats.", "note": "This is one small glass. Its step scatters from glass to glass by 0.6 to 1.2 V, depending on the layer, so only the mean of many is a prediction. A state's shares are as the DFT code divides it among the atoms, and another division would give other shares.", "zero_of_the_shifts": "The blank only adds HfO₂ to HfO₂, which should shift nothing, yet its vacuum step lies 0.41 ± 0.05 V from that of the stack with no layer, for an unknown cause. So the zero of these shifts is unsure by about that much, and those from the blank were mostly more negative than the measured ones. This layer's mean shift is negative from the blank and positive from the stack with no layer, so the calculation doesn't show which way it moves a threshold.", "threshold_shift_of_all_cells_V": {"mean": -0.177, "standard_error": 0.065, "cells": 128, "mean_from_the_stack_with_no_layer": 0.232}, "r2SCAN": {"vacuum_step_hafnia_less_silica_eV": -1.949, "slab_gap_eV": 3.993, "highest_filled_state_shares": {"Si": 0.02, "O": 0.96, "Hf": 0.0, "Zr": 0.01, "Ta": 0.01}, "lowest_empty_state_shares": {"Si": 0.0, "O": 0.37, "Hf": 0.4, "Zr": 0.04, "Ta": 0.19}, "threshold_shift_V": 0.521, "largest_force_left_eV_per_angstrom": 0.098, "dopants": {"Ta": {"effective_coordination_number": 4.75, "oxygen_bond_angstrom": 1.919, "share_of_its_oxygens_on_Si": 0.14, "share_of_its_oxygens_on_Hf": 0.59}, "Zr": {"effective_coordination_number": 5.06, "oxygen_bond_angstrom": 2.059, "share_of_its_oxygens_on_Si": 0.36, "share_of_its_oxygens_on_Hf": 0.32}}, "Si_O_Si_bridges": 41, "oxygens_on_one_Si": 14, "O_O_bonds": 0}, "structure_from_the_learned_potentials": {"cell_angstrom": [10.5, 10.5, 31.0], "elements": "Si Si O O O Si O Si Si O O Si O O Si O O O O O O Si O O Si Si Si Si O O O Si O O O O Si O Si O O O O O Si O O O Si O O Si O Si O O Si O O O Si O Si O O O O O Si O Si O O O O Hf O Hf O Hf O O Hf O Hf Hf O O Hf O O O Hf O Hf O Hf O O O Hf O Hf O Hf Hf O Hf O O O O O O O O O O O O Hf O O O O Hf Hf O O Hf O O O Hf Hf Hf O Hf O O Hf O O O O O O O Zr Zr Ta O O O O O O Ta Ta O O O O O O Zr O O O Ta Ta Zr Zr Zr O Ta O O O O O O O", "tags": "011011000100011110110110101111011001110111111100100100111010000011000100212111112222122221121212211111221112212111212121221212121222212221112211111111111111111111111111111111111111111", "positions_angstrom": [[5.265, 9.789, 6.272], [7.606, 5.725, 9.361], [5.988, 5.628, 15.974], [4.364, 3.748, 6.677], [8.59, 4.98, 10.402], [0.526, 8.96, 13.572], [2.082, 4.79, 7.328], [4.171, 7.804, 8.286], [0.012, 1.104, 6.999], [7.253, 8.977, 11.835], [4.382, 6.175, 8.005], [0.307, 8.926, 6.008], [2.952, 1.602, 7.482], [6.48, 3.02, 10.944], [10.33, 8.239, 10.942], [2.971, 6.837, 17.403], [5.744, 5.171, 12.528], [5.263, 8.869, 7.65], [0.44, 4.664, 11.582], [2.778, 9.255, 11.834], [6.665, 4.502, 8.798], [5.958, 9.593, 12.616], [1.746, 2.921, 9.241], [0.81, 10.486, 6.111], [9.022, 2.401, 12.709], [8.231, 9.89, 6.245], [2.743, 7.931, 10.923], [7.756, 7.418, 11.789], [4.958, 2.998, 13.099], [10.415, 2.805, 13.4], [0.596, 0.721, 8.497], [7.481, 0.787, 14.727], [9.656, 8.98, 14.447], [3.448, 6.298, 5.636], [4.139, 8.991, 5.346], [0.145, 9.378, 12.05], [3.406, 0.229, 11.495], [9.398, 2.632, 11.088], [2.056, 1.378, 8.815], [4.313, 4.226, 10.332], [9.387, 8.613, 9.707], [7.457, 6.764, 13.226], [7.001, 6.824, 10.422], [8.663, 1.086, 13.606], [9.91, 4.093, 10.414], [5.014, 10.433, 11.578], [1.498, 8.148, 5.217], [10.365, 4.466, 8.804], [0.6, 4.231, 13.16], [6.758, 9.815, 5.586], [2.825, 8.132, 7.427], [5.636, 3.557, 9.664], [8.307, 6.558, 8.097], [2.994, 7.885, 5.82], [3.911, 8.114, 9.817], [2.881, 0.614, 9.977], [6.308, 3.611, 12.435], [8.932, 0.849, 6.636], [1.241, 7.716, 10.348], [9.318, 9.075, 5.318], [3.603, 5.219, 6.897], [0.397, 2.699, 6.889], [4.455, 2.186, 7.284], [5.073, 0.924, 6.447], [6.392, 0.136, 13.766], [3.096, 6.57, 11.672], [5.297, 2.321, 8.683], [10.45, 8.149, 7.426], [1.056, 3.74, 7.997], [5.24, 8.364, 13.396], [9.045, 8.014, 8.256], [8.076, 9.159, 7.678], [2.172, 5.714, 25.724], [3.554, 8.887, 19.397], [9.168, 5.714, 25.72], [7.269, 0.464, 21.63], [2.005, 1.718, 15.724], [2.079, 3.472, 20.124], [7.814, 6.969, 19.902], [5.899, 3.639, 19.914], [9.161, 2.904, 25.78], [2.166, 0.463, 25.73], [0.419, 1.755, 25.358], [0.422, 0.502, 23.774], [9.531, 3.3, 20.48], [9.174, 9.593, 24.26], [9.172, 0.465, 25.731], [0.418, 3.228, 23.971], [3.92, 7.004, 25.356], [1.452, 10.095, 14.265], [5.788, 5.519, 18.754], [5.669, 8.153, 25.783], [7.756, 5.805, 21.565], [5.665, 0.463, 25.716], [1.164, 6.372, 18.356], [7.427, 0.496, 23.773], [2.17, 4.341, 24.252], [9.271, 4.544, 22.137], [1.123, 2.173, 21.313], [4.014, 3.717, 20.586], [7.612, 6.415, 17.8], [5.679, 9.656, 22.127], [9.165, 4.339, 24.254], [7.406, 5.75, 23.774], [0.708, 6.267, 21.694], [3.79, 9.026, 21.464], [8.23, 7.35, 16.103], [5.662, 4.343, 24.256], [2.172, 2.906, 25.78], [0.492, 4.858, 20.128], [2.17, 8.156, 25.782], [7.576, 9.977, 19.892], [1.925, 9.827, 22.121], [2.096, 4.613, 22.1], [7.424, 8.474, 23.971], [7.861, 4.303, 20.042], [5.665, 5.712, 25.734], [9.185, 9.747, 22.093], [3.908, 0.494, 23.768], [4.436, 3.395, 15.71], [5.67, 9.585, 24.253], [5.662, 2.904, 25.78], [5.983, 2.957, 18.04], [3.921, 8.47, 23.963], [9.333, 7.138, 21.883], [3.914, 1.754, 25.35], [4.418, 7.005, 18.762], [3.917, 3.218, 23.955], [5.86, 4.913, 21.886], [7.419, 7.003, 25.358], [0.422, 8.474, 23.961], [0.424, 5.751, 23.769], [7.412, 3.224, 23.961], [9.218, 8.523, 20.276], [0.422, 7.007, 25.352], [2.171, 9.592, 24.254], [3.924, 5.747, 23.772], [3.859, 5.638, 21.621], [6.032, 8.015, 17.857], [10.41, 5.143, 14.349], [7.415, 1.757, 25.352], [9.175, 8.154, 25.783], [1.276, 5.136, 16.629], [0.12, 10.174, 20.009], [9.099, 1.643, 21.492], [7.716, 10.281, 16.053], [10.129, 2.91, 16.309], [9.691, 5.796, 17.88], [0.812, 1.544, 17.351], [3.377, 2.314, 14.292], [9.574, 8.746, 16.315], [7.78, 3.434, 13.08], [8.01, 4.552, 16.695], [6.979, 2.196, 15.409], [2.814, 5.698, 19.627], [2.466, 7.241, 21.925], [2.205, 3.999, 13.386], [3.602, 0.324, 18.906], [6.15, 3.652, 16.332], [10.193, 10.488, 16.949], [2.94, 1.329, 12.555], [6.402, 1.997, 20.873], [8.726, 8.547, 18.182], [3.788, 5.901, 14.175], [9.375, 7.195, 11.719], [3.719, 4.848, 12.16], [0.63, 7.775, 16.695], [2.326, 10.289, 17.478], [1.273, 7.544, 13.845], [0.365, 0.448, 21.647], [9.908, 4.684, 16.19], [5.756, 6.612, 14.184], [2.338, 6.678, 15.319], [6.971, 9.747, 17.936], [4.795, 7.256, 20.833], [2.766, 10.129, 15.596], [5.275, 0.335, 18.127], [0.453, 7.486, 19.903], [4.21, 0.58, 15.045], [2.627, 2.028, 18.718], [3.394, 8.397, 15.485], [0.141, 2.691, 18.938], [3.778, 0.485, 20.716]]}, "structure_after_r2SCAN": {"cell_angstrom": [10.5, 10.5, 31.0], "elements": "Si Si O O O Si O Si Si O O Si O O Si O O O O O O Si O O Si Si Si Si O O O Si O O O O Si O Si O O O O O Si O O O Si O O Si O Si O O Si O O O Si O Si O O O O O Si O Si O O O O Hf O Hf O Hf O O Hf O Hf Hf O O Hf O O O Hf O Hf O Hf O O O Hf O Hf O Hf Hf O Hf O O O O O O O O O O O O Hf O O O O Hf Hf O O Hf O O O Hf Hf Hf O Hf O O Hf O O O O O O O Zr Zr Ta O O O O O O Ta Ta O O O O O O Zr O O O Ta Ta Zr Zr Zr O Ta O O O O O O O", "tags": "011011000100011110110110101111011001110111111100100100111010000011000100212111112222122221121212211111221112212111212121221212121222212221112211111111111111111111111111111111111111111", "positions_angstrom": [[5.265, 9.789, 6.272], [7.619, 5.716, 9.353], [6.105, 5.595, 15.905], [4.364, 3.748, 6.677], [8.592, 4.962, 10.402], [0.607, 8.948, 13.432], [2.082, 4.79, 7.328], [4.171, 7.804, 8.286], [0.012, 1.104, 6.999], [7.36, 8.998, 11.765], [4.382, 6.175, 8.005], [0.307, 8.926, 6.008], [2.952, 1.602, 7.482], [6.543, 2.984, 10.914], [10.393, 8.261, 10.855], [3.105, 6.839, 17.224], [5.884, 5.182, 12.477], [5.263, 8.869, 7.65], [0.48, 4.675, 11.515], [2.832, 9.247, 11.822], [6.665, 4.502, 8.798], [6.042, 9.601, 12.511], [1.752, 2.921, 9.24], [0.81, 10.486, 6.111], [9.13, 2.386, 12.626], [8.231, 9.89, 6.245], [2.781, 7.925, 10.903], [7.85, 7.436, 11.73], [5.089, 3.024, 13.095], [10.527, 2.796, 13.308], [0.596, 0.721, 8.497], [7.576, 0.784, 14.59], [9.714, 8.903, 14.27], [3.448, 6.298, 5.636], [4.139, 8.991, 5.346], [0.213, 9.42, 11.934], [3.469, 0.209, 11.437], [9.469, 2.609, 11.01], [2.056, 1.378, 8.815], [4.368, 4.217, 10.331], [9.401, 8.655, 9.676], [7.589, 6.786, 13.178], [7.042, 6.836, 10.403], [8.775, 1.061, 13.496], [9.926, 4.094, 10.383], [5.072, 10.398, 11.47], [1.498, 8.148, 5.217], [10.365, 4.466, 8.804], [0.7, 4.227, 13.067], [6.758, 9.815, 5.586], [2.825, 8.132, 7.427], [5.673, 3.536, 9.66], [8.307, 6.558, 8.097], [2.994, 7.885, 5.82], [3.961, 8.117, 9.819], [2.896, 0.594, 9.948], [6.427, 3.617, 12.392], [8.932, 0.849, 6.636], [1.301, 7.742, 10.263], [9.318, 9.075, 5.318], [3.603, 5.219, 6.897], [0.397, 2.699, 6.889], [4.455, 2.186, 7.284], [5.073, 0.924, 6.447], [6.461, 0.192, 13.624], [3.098, 6.551, 11.639], [5.297, 2.321, 8.683], [10.45, 8.149, 7.426], [1.056, 3.74, 7.997], [5.352, 8.368, 13.31], [9.045, 8.014, 8.256], [8.076, 9.159, 7.678], [2.388, 5.837, 25.518], [3.718, 8.944, 19.21], [9.383, 5.837, 25.514], [7.49, 0.536, 21.431], [2.091, 1.698, 15.598], [2.289, 3.554, 19.921], [7.971, 7.068, 19.73], [6.093, 3.718, 19.785], [9.377, 3.027, 25.574], [2.382, 0.586, 25.524], [0.634, 1.878, 25.152], [0.638, 0.625, 23.568], [9.717, 3.39, 20.303], [9.39, 9.716, 24.054], [9.388, 0.588, 25.525], [0.634, 3.351, 23.765], [4.136, 7.127, 25.15], [1.482, 10.095, 14.165], [5.918, 5.556, 18.633], [5.885, 8.276, 25.577], [7.952, 5.91, 21.375], [5.881, 0.586, 25.51], [1.306, 6.387, 18.186], [7.643, 0.619, 23.568], [2.386, 4.464, 24.046], [9.497, 4.666, 21.936], [1.3, 2.278, 21.104], [4.201, 3.787, 20.422], [7.742, 6.411, 17.648], [5.901, 9.744, 21.929], [9.381, 4.462, 24.048], [7.621, 5.873, 23.568], [0.905, 6.356, 21.489], [4.0, 9.116, 21.263], [8.283, 7.363, 15.963], [5.878, 4.466, 24.05], [2.388, 3.029, 25.574], [0.69, 4.933, 19.917], [2.386, 8.279, 25.576], [7.778, 10.071, 19.69], [2.139, 9.943, 21.908], [2.282, 4.71, 21.906], [7.64, 8.597, 23.765], [8.055, 4.413, 19.865], [5.881, 5.834, 25.528], [9.41, 9.838, 21.882], [4.123, 0.617, 23.562], [4.528, 3.345, 15.704], [5.886, 9.708, 24.047], [5.878, 3.027, 25.574], [6.178, 2.953, 17.955], [4.136, 8.593, 23.757], [9.531, 7.242, 21.678], [4.13, 1.877, 25.144], [4.559, 7.063, 18.57], [4.132, 3.341, 23.749], [6.058, 5.0, 21.716], [7.635, 7.126, 25.152], [0.638, 8.597, 23.755], [0.64, 5.874, 23.563], [7.628, 3.347, 23.755], [9.411, 8.604, 20.06], [0.638, 7.13, 25.146], [2.387, 9.715, 24.048], [4.14, 5.87, 23.566], [4.053, 5.728, 21.426], [6.166, 8.036, 17.683], [10.55, 5.153, 14.264], [7.631, 1.88, 25.146], [9.39, 8.277, 25.577], [1.41, 5.087, 16.532], [0.326, 10.285, 19.781], [9.313, 1.725, 21.306], [7.831, 10.255, 15.875], [10.238, 2.864, 16.151], [9.817, 5.83, 17.73], [0.913, 1.523, 17.229], [3.49, 2.308, 14.218], [9.687, 8.725, 16.135], [7.908, 3.436, 13.014], [8.147, 4.532, 16.584], [7.095, 2.18, 15.306], [2.994, 5.764, 19.473], [2.656, 7.336, 21.734], [2.302, 4.01, 13.311], [3.773, 0.38, 18.699], [6.262, 3.628, 16.236], [10.315, 10.464, 16.74], [3.046, 1.338, 12.488], [6.642, 2.1, 20.746], [8.876, 8.587, 18.0], [3.94, 5.902, 14.111], [9.467, 7.199, 11.639], [3.836, 4.882, 12.14], [0.749, 7.743, 16.488], [2.434, 10.292, 17.356], [1.371, 7.536, 13.672], [0.567, 0.54, 21.434], [10.036, 4.642, 16.081], [5.908, 6.644, 14.134], [2.41, 6.657, 15.162], [7.116, 9.769, 17.763], [4.988, 7.34, 20.643], [2.825, 10.106, 15.463], [5.426, 0.367, 17.888], [0.642, 7.569, 19.701], [4.277, 0.538, 14.905], [2.772, 2.074, 18.536], [3.45, 8.382, 15.314], [0.245, 2.757, 18.736], [4.032, 0.552, 20.5]]}, "run_times": ["melt and quench of 2 cells with the learned potential PET-MAD, 64 runs (183 atoms): 2,191 to 5,471 s each on 4 vCPUs (AMD EPYC, Intel Xeon).", "r²SCAN relaxation, 128 runs (183 atoms): 156 to 1,100 s each on 16 vCPUs (AMD EPYC, Intel Xeon).", "HSE06 single point, 4 runs (183 atoms): 549 to 808 s each on 16 vCPUs (AMD EPYC)."]}